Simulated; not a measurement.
{"formula": "TiIrAuZn", "space_group": "P4mm", "property": "optical response and colour of a metal", "method": {"name": "r²SCAN", "program": "dft", "known_error": "In our tests on 21 metals, its reflectance near 633 nm missed the measured one by 4 percentage points in the median, but by 19 to 28 in copper, TiN and AuAl₂, and in an earlier test by 38 in VN."}, "notes": ["The spectrum is that of independent particles, without local fields or spin–orbit coupling. The free electrons' damping isn't calculated, but taken as 0.1 eV. The transitions between bands are smeared by 0.1 eV, and their lifetimes, which would smooth peaks and dips, are left out.", "A reflectance is a flat surface's at normal incidence, and the colour is that of its mirror reflection in daylight. They and ε are means over polarisations. The film is free-standing and has that mean ε, and the sunlight is AM1.5G. The sphere is far smaller than the wavelength, and a value for a range is a mean over photon energy.", "r²SCAN puts the filled d bands of Au too high, so any transitions from them begin too low, in a true metal by some tenths of an eV.", "The lowest plasmon is taken as the first energy at which ε₁ rises through zero with an ε₂ under 2, or under 5 if that zero is sharp. The strongest peak of energy loss can lie far higher. Over 8 eV ε₁ often grazes zero, so the plasmon can be many eV wide, and another zero could have counted. Its energy hasn't been tested against measurement."], "values": {"unscreened_plasma_energy_of_free_electrons_eV": 4.53, "least_unscreened_plasma_energy_over_polarisations_eV": 4.42, "polarisation_of_plasmon_and_onset": "none, as they are those of the mean ε", "lowest_plasmon_eV": 12.64, "interband_onset_eV": null, "reflectance_percent": {"450 nm": 51, "550 nm": 52, "633 nm": 56, "650 nm": 56}, "permittivity_at_633_nm": {"ε1": -0.89, "ε2": 23}, "interband_ε2": {"0.5 eV": 52, "0.75 eV": 43, "1 eV": 31, "1.25 eV": 36, "1.5 eV": 26, "2 eV": 22, "3 eV": 18, "5 eV": 13}, "plasmonic_quality_−ε1/ε2_at_633_nm": 0.04, "colour_CIELAB": {"L*": 78, "a*": 2, "b*": 2, "C*": 3}, "sunlight_absorbed_by_an_opaque_piece_percent": 42, "daylight_through_a_10_nm_film_percent": 23, "width_of_hyperbolic_range_eV": 0.0, "absorption_of_a_small_sphere_in_water_um2_per_um3": {"400 to 700 nm": 13, "700 to 1350 nm": 4.8}, "mean_interband_ε2_from_800_to_2500_nm": 37}, "structure": {"cell": {"a": 2.95, "c": 7.034}, "sites": [["Ti", "1a", 0, 0, 0], ["Ir", "1b", 0.5, 0.5, 0.2225], ["Au", "1b", 0.5, 0.5, 0.7149], ["Zn", "1a", 0, 0, 0.4598]], "relaxed_in": "r²SCAN", "starting_structure": "a calculated one from the Alexandria database"}, "ground_state": {"method": "r²SCAN", "program": "dft", "energy_above_hull_meV_per_atom": 53, "magnetic_order": "none"}, "notes_on_the_results": {"notes": ["The free electrons' plasma energy is 4.53 eV (4.6 across c and 4.4 along c). The mean ε₁ first rises through zero at 1.00 eV, but with an ε₂ of 33 that is too damped to count as a plasmon. The lowest zero that is sharp, or has little loss, is the plasmon at 12.64 eV.", "Up to 8 eV, the mean ε₂ of the transitions between bands has a local peak of 52 at 0.5 eV. It is already over 1 at 0.3 eV, the lowest energy that is looked at, so no onset is given. A clear window, in which it stays under 1 just above the plasmon, is looked for only where the plasmon lies under 5 eV.", "At 633 nm, by axis, ε is 2.5 + 20i across c and −7.6 + 30i along c. Depending on the polarisation, it reflects 52% across c and 65% along c, a contrast of 13 points.", "The absorption of a small sphere of it in water has no strong, clear peak between 0.5 and 5 eV, but rises to 42 μm² per μm³ by 5 eV. The sphere's plasmon needs ε₁ near −3.5 and a small ε₂.", "From 1.72 eV to 3.15 eV, ε₁ is negative for one polarisation and positive for another, and that is the widest of several such stretches. But to count as hyperbolic it has to be larger in size than ε₂ in both, and no such range is 0.05 eV wide. Within that stretch it comes nearest at 2.35 eV, where ε is 4.8 + 17i across c and −5.5 + 20i along c."]}, "run_times": {"this_property": ["r²SCAN single point with independent-particle optics (4 atoms, 968 k-points, 484-point k-mesh for the optics, 61 bands, k·p interpolation between the k-points): 45 s on 4 vCPUs (Intel Xeon)."]}}